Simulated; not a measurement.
{"formula": "Ca2NiRhSi2", "space_group": "P-4m2", "property": "orbital make-up of the electronic states", "method": {"name": "r²SCAN, with Löwdin's projections of the states", "program": "our DFT code", "known_error": "In our tests on 61 crystals, our DFT code and VASP agreed within 0.05 eV on a centre and 1 point on a share nine times in ten, but another choice of orbitals often changes a share by 10 to 60% of itself, and typically moves a centre by 0.1 eV, or by 0.3 for an early metal's d and 0.7 for a metal's p."}, "notes": ["Our DFT code projects the states on free atoms' orbitals, made orthogonal by Löwdin's method, and our own script averages over energy, so counts and shares are approximate.", "A shell's centre is the mean energy of the middle 80% of its filled states, over all its element's atoms, and its marks are the means around their 10% and 90% points. Its count includes its share of the bonds, so a formally empty shell has one too.", "Energies are from the Fermi level, and states are counted down to −12 eV, or −17 for Si 3p. A shell may have gaps between its marks, so its centre is a mean and needn't be a level. Weight in a distant band can pull a mark far out, and the centre too.", "Densities of states are of both spins, and are converged to about 5%, except beside narrow peaks and in dips. Those at the Fermi level are averaged over about 0.1 eV, so beside a steep edge they take in its tail.", "The rest of the states lies in shells that aren't named, such as most elements' outer s, or in no orbital, as between the atoms. Most metals' empty p shells aren't projected on, so their neighbours' counts and shares take in part of that weight.", "The empty d shell of Ca is projected on for the shares, and not for the counts.", "The d shell of Ca is wide enough to take in part of the neighbours' states, so its weight at the Fermi level can be too high."], "caution": "The crystal's structure or ground state is in some doubt; see the notes after the results.", "values": {"filled_shells": {"Ni 3d": {"electrons_per_atom": 8.9, "centre_eV": -2.45, "lower_mark_eV": -3.9, "upper_mark_eV": -1.4}, "Rh 4d": {"electrons_per_atom": 8.5, "centre_eV": -3.42, "lower_mark_eV": -5.4, "upper_mark_eV": -1.5}, "Si 3p": {"electrons_per_atom": 3.4, "centre_eV": -3.1, "lower_mark_eV": -5.0, "upper_mark_eV": -0.6}}, "states_at_the_fermi_level_per_eV_per_atom": 0.59, "mean_states_per_eV_per_atom_in_ranges_from_the_fermi_level": {"−1.5 to 0 eV": 0.45, "−0.3 to 0 eV": 0.57, "0 to 0.3 eV": 0.71, "0 to 1.5 eV": 0.57}, "shares_at_the_fermi_level_percent": {"Ca 3d": 27, "Si 3p": 26, "Ni 3d": 17, "Rh 4d": 17, "the rest": 13}, "states_at_the_fermi_level_per_eV_per_atom_of_its_element": {"Ca 3d": 0.48, "Ni 3d": 0.61, "Rh 4d": 0.6, "Si 3p": 0.47}}, "structure": {"cell": {"a": 4.08, "c": 6.843}, "sites": [["Ca", "2g", 0, 0.5, 0.3287], ["Ni", "1a", 0, 0, 0], ["Rh", "1b", 0.5, 0.5, 0], ["Si", "2g", 0, 0.5, 0.8186]], "relaxed_in": "r²SCAN", "starting_structure": "a calculated one from the Open Quantum Materials Database"}, "ground_state": {"method": "r²SCAN", "program": "our DFT code", "energy_above_hull_meV_per_atom": 55, "magnetic_order": "ferromagnetic", "kind_of_order_is_decided_in_this_method": false}, "notes_on_the_results": {"notes": ["Within 1.5 eV of the Fermi level the density of states, per eV and atom and averaged over about 0.1 eV, is highest (0.73) at +0.15 eV. Within 1.5 eV of the Fermi level it is lowest (0.25) at −0.90 eV.", "The remaining notes are on the crystal's structure and ground state.", "The magnetic order is undecided, since the lowest states are too close to rank with confidence. DFT often gives a metal weak moments that the real one lacks, so this one's may not be real."]}, "run_times": {"this_property": ["Our DFT code, r²SCAN single point with density of states, 2 runs (6 atoms, 405 k-points, 2,560-point k-mesh for the density of states, spin-polarised): 32 to 36 s each on 16 vCPUs (AMD EPYC).", "Of these, the runs added for the analysis of the shells (methods run: r²SCAN) used 8.5 vCPU-minutes.", "Of these, the runs added for the analysis of the Fermi level (methods run: r²SCAN) used 9.6 vCPU-minutes.", "A calculation may also rest on runs that weren't added for it."]}}